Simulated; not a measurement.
{"material": "amorphous B₂Sr₂O₅ on GaN", "family": "amorphous insulators on GaN and silicon carbide", "design": {"channel": "GaN", "host": "Sr", "guest": "B", "share": 0.5, "nitrogen": 0}, "what": "one periodic stack of amorphous B₂Sr₂O₅ and GaN(0001), with two interfaces", "formula": "Ga120Sr26B26H18N120O74", "method": "Quenched from the melt with the learned potential PET-MAD, and partly relaxed in r²SCAN with the channel's inner planes held. The barriers use this stack's line-up, HSE06 edges for the channel, and dielectric-dependent PBE0 edges for the vibrating glass. The channel is two mirrored halves, whose backs are capped with hydrogen and face each other across a gap.", "check_against_measurements": {"summary": "Barriers for holes were compared with 18 photoemission values from three groups, mostly of simple oxides on GaN. A change of insulator within one group's values was 0.63 eV off, against 1.03 eV for predicting no change, but among the metal oxides alone it was hardly better than predicting no change. Barriers for electrons failed the same check (1.6 eV off, no better than no change), and oxynitrides, the interface's own dipole and the other properties are unchecked.", "properties": {"barrier for holes": {"bar": "missed, with an error in a change of 0.63 eV, where 0.5 was allowed and predicting no change gives 1.03", "least_change_taken_as_resolved": "0.65 eV"}}, "failed": {"barrier for electrons": "an error in a change of 1.63 eV, against a bar of 0.50 and 1.60 for predicting no change"}}, "known_limit": "Against 12 measured cases on GaN and SiC, ten of this method's conduction edges were within about 0.8 eV, as often high as low. MgO's was about 3 eV too low, and that of an oxide of Al and Ti 1.5 eV too high. So a change in the barrier for electrons between insulators was no better than predicting none.", "caveats": ["By our own rule, a cell is partly crystallised if its cations' strongest Bragg peak is over half a perfect crystal's. Glassy ones have 0.15 to 0.4 of it, and some lie between.", "The hybrid's gaps of these glasses can miss those of real films by about 2 eV either way. Silica's is 9.9 eV against a measured 8.9 (Afanas'ev and Stesmans, 2000), and MgO's barriers on GaN are 2.3 eV for holes and 0.1 for electrons, against a measured 1.2 and 2.8 (Supardan and colleagues, 2019)."], "quench_ps": 13.8, "partly_crystallised": false, "strongest_bragg_peak_of_the_cations": 0.21, "barriers_ev": {"electrons": 2.981, "holes": 0.597}, "r2scan_gap_at_one_k_point_ev": 1.198, "largest_force_left_ev_angstrom": 0.383, "structure_from_learned_potential": {"lattice_angstrom": [[9.567, 5.524, 0.0], [-9.567, 5.524, 0.0], [0.0, 0.0, 50.074]], "sites_fractional": [["Ga", 0.0081, 0.5022, 0.5606], ["Ga", 0.1591, 0.8311, 0.5636], ["Ga", 0.0057, 0.0061, 0.5582], ["Ga", 0.1689, 0.3351, 0.5595], ["Ga", 0.3308, 0.6691, 0.5605], ["Ga", 0.3348, 0.1675, 0.5601], ["Ga", 0.5052, 0.5034, 0.5606], ["Ga", 0.6733, 0.8401, 0.56], ["Ga", 0.5016, 0.0055, 0.5603], ["Ga", 0.6663, 0.3289, 0.5616], ["Ga", 0.8317, 0.6644, 0.5588], ["Ga", 0.8329, 0.1635, 0.5602], ["N", 0.1672, 0.6706, 0.5472], ["N", 0.3295, 0.9977, 0.5485], ["N", 0.1717, 0.1708, 0.5457], ["N", 0.3371, 0.5037, 0.5486], ["N", 0.5015, 0.8359, 0.5491], ["N", 0.5027, 0.335, 0.5482], ["N", 0.6672, 0.6707, 0.5471], ["N", 0.8376, 0.0021, 0.5464], ["N", 0.6695, 0.1673, 0.547], ["N", 0.8355, 0.4963, 0.5488], ["N", 0.9968, 0.8337, 0.5476], ["N", 0.0001, 0.3318, 0.548], ["Ga", 0.1666, 0.6678, 0.5087], ["Ga", 0.3319, 0.999, 0.5092], ["Ga", 0.1676, 0.1673, 0.5076], ["Ga", 0.3341, 0.5006, 0.5088], ["Ga", 0.5001, 0.8337, 0.509], ["Ga", 0.5003, 0.3333, 0.5088], ["Ga", 0.6667, 0.6674, 0.5083], ["Ga", 0.8339, 0.0003, 0.5079], ["Ga", 0.6671, 0.1669, 0.5084], ["Ga", 0.8336, 0.4986, 0.509], ["Ga", 0.0004, 0.8334, 0.5085], ["Ga", 0.9998, 0.3329, 0.5086], ["N", 0.0, 0.5, 0.4957], ["N", 0.1667, 0.8333, 0.4957], ["N", 0.0, 0.0, 0.4957], ["N", 0.1667, 0.3333, 0.4957], ["N", 0.3333, 0.6667, 0.4957], ["N", 0.3333, 0.1667, 0.4957], ["N", 0.5, 0.5, 0.4957], ["N", 0.6667, 0.8333, 0.4957], ["N", 0.5, 0.0, 0.4957], ["N", 0.6667, 0.3333, 0.4957], ["N", 0.8333, 0.6667, 0.4957], ["N", 0.8333, 0.1667, 0.4957], ["Ga", 0.0, 0.5, 0.4566], ["Ga", 0.1667, 0.8333, 0.4566], ["Ga", 0.0, 0.0, 0.4566], ["Ga", 0.1667, 0.3333, 0.4566], ["Ga", 0.3333, 0.6667, 0.4566], ["Ga", 0.3333, 0.1667, 0.4566], ["Ga", 0.5, 0.5, 0.4566], ["Ga", 0.6667, 0.8333, 0.4566], ["Ga", 0.5, 0.0, 0.4566], ["Ga", 0.6667, 0.3333, 0.4566], ["Ga", 0.8333, 0.6667, 0.4566], ["Ga", 0.8333, 0.1667, 0.4566], ["N", 0.1667, 0.6667, 0.4438], ["N", 0.3333, 1.0, 0.4438], ["N", 0.1667, 0.1667, 0.4438], ["N", 0.3333, 0.5, 0.4438], ["N", 0.5, 0.8333, 0.4438], ["N", 0.5, 0.3333, 0.4438], ["N", 0.6667, 0.6667, 0.4438], ["N", 0.8333, 1.0, 0.4438], ["N", 0.6667, 0.1667, 0.4438], ["N", 0.8333, 0.5, 0.4438], ["N", 0.0, 0.8333, 0.4438], ["N", 1.0, 0.3333, 0.4438], ["Ga", 0.1667, 0.6667, 0.4047], ["Ga", 0.3333, 1.0, 0.4047], ["Ga", 0.1667, 0.1667, 0.4047], ["Ga", 0.3333, 0.5, 0.4047], ["Ga", 0.5, 0.8333, 0.4047], ["Ga", 0.5, 0.3333, 0.4047], ["Ga", 0.6667, 0.6667, 0.4047], ["Ga", 0.8333, 1.0, 0.4047], ["Ga", 0.6667, 0.1667, 0.4047], ["Ga", 0.8333, 0.5, 0.4047], ["Ga", 0.0, 0.8333, 0.4047], ["Ga", 1.0, 0.3333, 0.4047], ["N", 0.0, 0.5, 0.3919], ["N", 0.1667, 0.8333, 0.3919], ["N", 0.0, 0.0, 0.3919], ["N", 0.1667, 0.3333, 0.3919], ["N", 0.3333, 0.6667, 0.3919], ["N", 0.3333, 0.1667, 0.3919], ["N", 0.5, 0.5, 0.3919], ["N", 0.6667, 0.8333, 0.3919], ["N", 0.5, 0.0, 0.3919], ["N", 0.6667, 0.3333, 0.3919], ["N", 0.8333, 0.6667, 0.3919], ["N", 0.8333, 0.1667, 0.3919], ["Ga", 0.0, 0.5, 0.3529], ["Ga", 0.1667, 0.8333, 0.3529], ["Ga", 0.0, 0.0, 0.3529], ["Ga", 0.1667, 0.3333, 0.3529], ["Ga", 0.3333, 0.6667, 0.3529], ["Ga", 0.3333, 0.1667, 0.3529], ["Ga", 0.5, 0.5, 0.3529], ["Ga", 0.6667, 0.8333, 0.3529], ["Ga", 0.5, 0.0, 0.3529], ["Ga", 0.6667, 0.3333, 0.3529], ["Ga", 0.8333, 0.6667, 0.3529], ["Ga", 0.8333, 0.1667, 0.3529], ["N", 0.1667, 0.6667, 0.3401], ["N", 0.3333, 1.0, 0.3401], ["N", 0.1667, 0.1667, 0.3401], ["N", 0.3333, 0.5, 0.3401], ["N", 0.5, 0.8333, 0.3401], ["N", 0.5, 0.3333, 0.3401], ["N", 0.6667, 0.6667, 0.3401], ["N", 0.8333, 1.0, 0.3401], ["N", 0.6667, 0.1667, 0.3401], ["N", 0.8333, 0.5, 0.3401], ["N", 0.0, 0.8333, 0.3401], ["N", 1.0, 0.3333, 0.3401], ["H", 0.3333, 1.0, 0.3197], ["H", 0.1667, 0.1667, 0.3197], ["H", 0.3333, 0.5, 0.3197], ["H", 0.5, 0.8333, 0.3197], ["H", 0.6667, 0.6667, 0.3197], ["H", 0.6667, 0.1667, 0.3197], ["H", 0.8333, 0.5, 0.3197], ["H", 0.0, 0.8333, 0.3197], ["H", 1.0, 0.3333, 0.3197], ["Ga", 0.9986, 0.4986, 0.9993], ["Ga", 0.1663, 0.8325, 0.0002], ["Ga", 0.0058, 0.997, 0.0006], ["Ga", 0.1698, 0.3346, 0.9996], ["Ga", 0.3353, 0.662, 0.9981], ["Ga", 0.3335, 0.161, 0.0001], ["Ga", 0.5009, 0.5013, 0.0068], ["Ga", 0.6735, 0.8395, 0.998], ["Ga", 0.4967, 0.0006, 0.9983], ["Ga", 0.6696, 0.3309, 0.0071], ["Ga", 0.8371, 0.6633, 0.9998], ["Ga", 0.836, 0.1599, 0.9992], ["N", 0.1685, 0.664, 0.0114], ["N", 0.3328, 0.9971, 0.0139], ["N", 0.1714, 0.1691, 0.0126], ["N", 0.3346, 0.4988, 0.0145], ["N", 0.5022, 0.8343, 0.0105], ["N", 0.5021, 0.3333, 0.0131], ["N", 0.6699, 0.6688, 0.0115], ["N", 0.8395, 0.9986, 0.0135], ["N", 0.669, 0.1632, 0.0125], ["N", 0.8336, 0.4982, 0.0145], ["N", 0.9977, 0.8272, 0.0138], ["N", 0.0, 0.3316, 0.0117], ["Ga", 0.1673, 0.6667, 0.051], ["Ga", 0.3332, 0.999, 0.0521], ["Ga", 0.1669, 0.1671, 0.0516], ["Ga", 0.3314, 0.5, 0.053], ["Ga", 0.5002, 0.8333, 0.0505], ["Ga", 0.4986, 0.3318, 0.0534], ["Ga", 0.6695, 0.6698, 0.052], ["Ga", 0.8346, 0.9998, 0.0518], ["Ga", 0.667, 0.1636, 0.0523], ["Ga", 0.8355, 0.5017, 0.0531], ["Ga", 0.0003, 0.8332, 0.0521], ["Ga", 0.9998, 0.3329, 0.0512], ["N", 0.0, 0.5, 0.0646], ["N", 0.1667, 0.8333, 0.0646], ["N", 0.0, 0.0, 0.0646], ["N", 0.1667, 0.3333, 0.0646], ["N", 0.3333, 0.6667, 0.0646], ["N", 0.3333, 0.1667, 0.0646], ["N", 0.5, 0.5, 0.0646], ["N", 0.6667, 0.8333, 0.0646], ["N", 0.5, 0.0, 0.0646], ["N", 0.6667, 0.3333, 0.0646], ["N", 0.8333, 0.6667, 0.0646], ["N", 0.8333, 0.1667, 0.0646], ["Ga", 0.0, 0.5, 0.1037], ["Ga", 0.1667, 0.8333, 0.1037], ["Ga", 0.0, 0.0, 0.1037], ["Ga", 0.1667, 0.3333, 0.1037], ["Ga", 0.3333, 0.6667, 0.1037], ["Ga", 0.3333, 0.1667, 0.1037], ["Ga", 0.5, 0.5, 0.1037], ["Ga", 0.6667, 0.8333, 0.1037], ["Ga", 0.5, 0.0, 0.1037], ["Ga", 0.6667, 0.3333, 0.1037], ["Ga", 0.8333, 0.6667, 0.1037], ["Ga", 0.8333, 0.1667, 0.1037], ["N", 0.1667, 0.6667, 0.1165], ["N", 0.3333, 1.0, 0.1165], ["N", 0.1667, 0.1667, 0.1165], ["N", 0.3333, 0.5, 0.1165], ["N", 0.5, 0.8333, 0.1165], ["N", 0.5, 0.3333, 0.1165], ["N", 0.6667, 0.6667, 0.1165], ["N", 0.8333, 1.0, 0.1165], ["N", 0.6667, 0.1667, 0.1165], ["N", 0.8333, 0.5, 0.1165], ["N", 0.0, 0.8333, 0.1165], ["N", 1.0, 0.3333, 0.1165], ["Ga", 0.1667, 0.6667, 0.1556], ["Ga", 0.3333, 1.0, 0.1556], ["Ga", 0.1667, 0.1667, 0.1556], ["Ga", 0.3333, 0.5, 0.1556], ["Ga", 0.5, 0.8333, 0.1556], ["Ga", 0.5, 0.3333, 0.1556], ["Ga", 0.6667, 0.6667, 0.1556], ["Ga", 0.8333, 1.0, 0.1556], ["Ga", 0.6667, 0.1667, 0.1556], ["Ga", 0.8333, 0.5, 0.1556], ["Ga", 0.0, 0.8333, 0.1556], ["Ga", 1.0, 0.3333, 0.1556], ["N", 0.0, 0.5, 0.1684], ["N", 0.1667, 0.8333, 0.1684], ["N", 0.0, 0.0, 0.1684], ["N", 0.1667, 0.3333, 0.1684], ["N", 0.3333, 0.6667, 0.1684], ["N", 0.3333, 0.1667, 0.1684], ["N", 0.5, 0.5, 0.1684], ["N", 0.6667, 0.8333, 0.1684], ["N", 0.5, 0.0, 0.1684], ["N", 0.6667, 0.3333, 0.1684], ["N", 0.8333, 0.6667, 0.1684], ["N", 0.8333, 0.1667, 0.1684], ["Ga", 0.0, 0.5, 0.2075], ["Ga", 0.1667, 0.8333, 0.2075], ["Ga", 0.0, 0.0, 0.2075], ["Ga", 0.1667, 0.3333, 0.2075], ["Ga", 0.3333, 0.6667, 0.2075], ["Ga", 0.3333, 0.1667, 0.2075], ["Ga", 0.5, 0.5, 0.2075], ["Ga", 0.6667, 0.8333, 0.2075], ["Ga", 0.5, 0.0, 0.2075], ["Ga", 0.6667, 0.3333, 0.2075], ["Ga", 0.8333, 0.6667, 0.2075], ["Ga", 0.8333, 0.1667, 0.2075], ["N", 0.1667, 0.6667, 0.2203], ["N", 0.3333, 1.0, 0.2203], ["N", 0.1667, 0.1667, 0.2203], ["N", 0.3333, 0.5, 0.2203], ["N", 0.5, 0.8333, 0.2203], ["N", 0.5, 0.3333, 0.2203], ["N", 0.6667, 0.6667, 0.2203], ["N", 0.8333, 1.0, 0.2203], ["N", 0.6667, 0.1667, 0.2203], ["N", 0.8333, 0.5, 0.2203], ["N", 0.0, 0.8333, 0.2203], ["N", 1.0, 0.3333, 0.2203], ["H", 0.3333, 1.0, 0.2406], ["H", 0.1667, 0.1667, 0.2406], ["H", 0.3333, 0.5, 0.2406], ["H", 0.5, 0.8333, 0.2406], ["H", 0.6667, 0.6667, 0.2406], ["H", 0.6667, 0.1667, 0.2406], ["H", 0.8333, 0.5, 0.2406], ["H", 0.0, 0.8333, 0.2406], ["H", 1.0, 0.3333, 0.2406], ["O", 0.3064, 0.2291, 0.8366], ["Sr", 0.9528, 0.0677, 0.8764], ["Sr", 0.658, 0.081, 0.6651], ["O", 0.647, 0.4134, 0.718], ["B", 0.4014, 0.3238, 0.7783], ["O", 0.9955, 0.1688, 0.7373], ["O", 0.0586, 0.8231, 0.8464], ["Sr", 0.6278, 0.8706, 0.75], ["O", 0.2769, 0.7414, 0.8336], ["O", 0.3004, 0.1766, 0.5973], ["O", 0.452, 0.4524, 0.7212], ["O", 0.4072, 0.0922, 0.9236], ["O", 0.3655, 0.5037, 0.6593], ["B", 0.9927, 0.0432, 0.7437], ["B", 0.9094, 0.5238, 0.8459], ["Sr", 0.5608, 0.2868, 0.8286], ["B", 0.5193, 0.3806, 0.7089], ["O", 0.8218, 0.4214, 0.8293], ["Sr", 0.2901, 0.6656, 0.6831], ["Sr", 0.9066, 0.5333, 0.6335], ["O", 0.0728, 0.0057, 0.7304], ["Sr", 0.2834, 0.4841, 0.8849], ["O", 0.4931, 0.0369, 0.9631], ["O", 0.3462, 0.6182, 0.9636], ["O", 0.2002, 0.2578, 0.6577], ["O", 0.8202, 0.1301, 0.5967], ["O", 0.372, 0.1702, 0.9647], ["B", 0.8562, 0.5216, 0.9522], ["O", 0.0028, 0.6547, 0.6805], ["O", 0.2115, 0.8556, 0.6958], ["B", 0.4221, 0.0933, 0.9504], ["B", 0.8609, 0.8403, 0.7772], ["B", 0.3329, 0.2267, 0.8652], ["O", 0.3712, 0.4758, 0.9303], ["Sr", 0.5099, 0.7019, 0.6306], ["O", 0.8262, 0.1224, 0.9633], ["O", 0.9449, 0.4803, 0.9642], ["O", 0.416, 0.0548, 0.8066], ["O", 0.5061, 0.0397, 0.5965], ["B", 0.3911, 0.956, 0.7868], ["B", 0.6763, 0.582, 0.6092], ["B", 0.7779, 0.0046, 0.6096], ["O", 0.4673, 0.8504, 0.6571], ["O", 0.8846, 0.8112, 0.8773], ["O", 0.8701, 0.6019, 0.8611], ["B", 0.9389, 0.7523, 0.8611], ["Sr", 0.2161, 0.4018, 0.7376], ["B", 0.5092, 0.6014, 0.7235], ["Sr", 0.7193, 0.5642, 0.7572], ["O", 0.8455, 0.325, 0.6576], ["O", 0.8296, 0.0022, 0.9239], ["O", 0.7073, 0.8723, 0.5971], ["Sr", 0.9718, 0.3056, 0.8221], ["O", 0.9578, 0.7979, 0.7799], ["O", 0.1987, 0.3643, 0.9637], ["O", 0.5286, 0.383, 0.7851], ["Sr", 0.9296, 0.3002, 0.9262], ["Sr", 0.6082, 0.2846, 0.9012], ["O", 0.065, 0.1444, 0.828], ["O", 0.1182, 0.81, 0.5986], ["B", 0.1763, 0.1779, 0.597], ["O", 0.5163, 0.1561, 0.6361], ["O", 0.7891, 0.2309, 0.8868], ["O", 0.4122, 0.6445, 0.7264], ["O", 0.833, 0.6249, 0.964], ["Sr", 0.2278, 0.9038, 0.8918], ["O", 0.2221, 0.6765, 0.8797], ["B", 0.0999, 0.7933, 0.678], ["Sr", 0.8502, 0.4275, 0.6993], ["Sr", 0.4515, 0.3457, 0.6401], ["B", 0.7164, 0.1532, 0.8653], ["O", 0.0503, 0.5538, 0.8447], ["O", 0.2564, 0.8827, 0.7764], ["O", 0.6395, 0.2974, 0.5984], ["O", 0.6869, 0.5912, 0.6361], ["O", 0.5446, 0.5274, 0.5975], ["O", 0.2109, 0.3838, 0.8399], ["Sr", 0.2099, 0.0924, 0.6889], ["Sr", 0.0877, 0.6652, 0.7995], ["O", 0.9255, 0.3358, 0.7361], ["Sr", 0.2244, 0.2012, 0.928], ["O", 0.7208, 0.8672, 0.9625], ["O", 0.2325, 0.1231, 0.8799], ["O", 0.1662, 0.6103, 0.6366], ["O", 0.1762, 0.3029, 0.5963], ["B", 0.248, 0.389, 0.6697], ["O", 0.725, 0.7644, 0.7829], ["O", 0.0458, 0.993, 0.9653], ["O", 0.0726, 0.9031, 0.9253], ["O", 0.7907, 0.4597, 0.9297], ["O", 0.0456, 0.4356, 0.7775], ["O", 0.8017, 0.6357, 0.5954], ["O", 0.0507, 0.4991, 0.5969], ["O", 0.9026, 0.9736, 0.7647], ["B", 0.0919, 0.9114, 0.952], ["O", 0.307, 0.6637, 0.5977], ["O", 0.2745, 0.2661, 0.7722], ["O", 0.6471, 0.6862, 0.7266], ["O", 0.0958, 0.8793, 0.6582], ["O", 0.4914, 0.9215, 0.7816], ["O", 0.0969, 0.2821, 0.9015], ["O", 0.5799, 0.1268, 0.8609], ["B", 0.8857, 0.1929, 0.7313], ["Sr", 0.0038, 0.2745, 0.6338], ["Sr", 0.8127, 0.7646, 0.9236], ["B", 0.1915, 0.2569, 0.8342], ["B", 0.3094, 0.4901, 0.952], ["Sr", 0.525, 0.9289, 0.83], ["O", 0.9536, 0.552, 0.7509], ["B", 0.1758, 0.594, 0.6102], ["Sr", 0.161, 0.9999, 0.8105], ["O", 0.1563, 0.848, 0.9644], ["Sr", 0.1026, 0.8088, 0.7392], ["Sr", 0.3117, 0.8977, 0.6296], ["O", 0.8087, 0.0067, 0.636], ["O", 0.0482, 0.0544, 0.5951], ["O", 0.4449, 0.2837, 0.6901], ["B", 0.7918, 0.9974, 0.9494], ["B", 0.9741, 0.4419, 0.7563], ["O", 0.7639, 0.1029, 0.7209], ["B", 0.1896, 0.6661, 0.8536], ["B", 0.5569, 0.1667, 0.6102], ["O", 0.4588, 0.3312, 0.8733], ["O", 0.7725, 0.0978, 0.8477], ["Sr", 0.9373, 0.8546, 0.6234], ["O", 0.1725, 0.4033, 0.6901]]}, "structure_after_r2scan": {"lattice_angstrom": [[9.567, 5.524, 0.0], [-9.567, 5.524, 0.0], [0.0, 0.0, 50.074]], "sites_fractional": [["Ga", 0.0085, 0.5034, 0.5601], ["Ga", 0.1574, 0.8308, 0.5637], ["Ga", 0.0037, 0.0048, 0.5589], ["Ga", 0.1669, 0.3344, 0.5597], ["Ga", 0.3296, 0.6706, 0.5611], ["Ga", 0.3329, 0.1681, 0.5604], ["Ga", 0.5026, 0.505, 0.5601], ["Ga", 0.6721, 0.8414, 0.5604], ["Ga", 0.5009, 0.008, 0.5607], ["Ga", 0.6664, 0.3309, 0.5611], ["Ga", 0.8305, 0.6673, 0.559], ["Ga", 0.8323, 0.1645, 0.5601], ["N", 0.1672, 0.6717, 0.547], ["N", 0.3287, 0.999, 0.5486], ["N", 0.1697, 0.1701, 0.5459], ["N", 0.334, 0.5041, 0.5486], ["N", 0.5005, 0.8377, 0.5493], ["N", 0.5014, 0.3358, 0.5483], ["N", 0.6657, 0.6722, 0.5468], ["N", 0.8371, 0.0028, 0.5466], ["N", 0.6689, 0.1686, 0.5469], ["N", 0.8356, 0.4993, 0.5489], ["N", 0.9961, 0.8344, 0.5475], ["N", 0.9992, 0.3322, 0.5477], ["Ga", 0.1669, 0.6682, 0.5087], ["Ga", 0.3318, 0.9991, 0.5094], ["Ga", 0.1673, 0.1671, 0.5079], ["Ga", 0.3334, 0.5007, 0.509], ["Ga", 0.4999, 0.834, 0.5094], ["Ga", 0.4999, 0.3333, 0.5089], ["Ga", 0.6666, 0.6679, 0.5083], ["Ga", 0.8341, 0.0004, 0.5082], ["Ga", 0.667, 0.1669, 0.5084], ["Ga", 0.8337, 0.4993, 0.5091], ["Ga", 0.0003, 0.8337, 0.5087], ["Ga", 0.9997, 0.3329, 0.5087], ["N", 0.0, 0.5, 0.4957], ["N", 0.1667, 0.8333, 0.4957], ["N", 0.0, 0.0, 0.4957], ["N", 0.1667, 0.3333, 0.4957], ["N", 0.3333, 0.6667, 0.4957], ["N", 0.3333, 0.1667, 0.4957], ["N", 0.5, 0.5, 0.4957], ["N", 0.6667, 0.8333, 0.4957], ["N", 0.5, 0.0, 0.4957], ["N", 0.6667, 0.3333, 0.4957], ["N", 0.8333, 0.6667, 0.4957], ["N", 0.8333, 0.1667, 0.4957], ["Ga", 0.0, 0.5, 0.4566], ["Ga", 0.1667, 0.8333, 0.4566], ["Ga", 0.0, 0.0, 0.4566], ["Ga", 0.1667, 0.3333, 0.4566], ["Ga", 0.3333, 0.6667, 0.4566], ["Ga", 0.3333, 0.1667, 0.4566], ["Ga", 0.5, 0.5, 0.4566], ["Ga", 0.6667, 0.8333, 0.4566], ["Ga", 0.5, 0.0, 0.4566], ["Ga", 0.6667, 0.3333, 0.4566], ["Ga", 0.8333, 0.6667, 0.4566], ["Ga", 0.8333, 0.1667, 0.4566], ["N", 0.1667, 0.6667, 0.4438], ["N", 0.3333, 1.0, 0.4438], ["N", 0.1667, 0.1667, 0.4438], ["N", 0.3333, 0.5, 0.4438], ["N", 0.5, 0.8333, 0.4438], ["N", 0.5, 0.3333, 0.4438], ["N", 0.6667, 0.6667, 0.4438], ["N", 0.8333, 1.0, 0.4438], ["N", 0.6667, 0.1667, 0.4438], ["N", 0.8333, 0.5, 0.4438], ["N", 0.0, 0.8333, 0.4438], ["N", 1.0, 0.3333, 0.4438], ["Ga", 0.1667, 0.6667, 0.4047], ["Ga", 0.3333, 1.0, 0.4047], ["Ga", 0.1667, 0.1667, 0.4047], ["Ga", 0.3333, 0.5, 0.4047], ["Ga", 0.5, 0.8333, 0.4047], ["Ga", 0.5, 0.3333, 0.4047], ["Ga", 0.6667, 0.6667, 0.4047], ["Ga", 0.8333, 1.0, 0.4047], ["Ga", 0.6667, 0.1667, 0.4047], ["Ga", 0.8333, 0.5, 0.4047], ["Ga", 0.0, 0.8333, 0.4047], ["Ga", 1.0, 0.3333, 0.4047], ["N", 0.0, 0.5, 0.3919], ["N", 0.1667, 0.8333, 0.3919], ["N", 0.0, 0.0, 0.3919], ["N", 0.1667, 0.3333, 0.3919], ["N", 0.3333, 0.6667, 0.3919], ["N", 0.3333, 0.1667, 0.3919], ["N", 0.5, 0.5, 0.3919], ["N", 0.6667, 0.8333, 0.3919], ["N", 0.5, 0.0, 0.3919], ["N", 0.6667, 0.3333, 0.3919], ["N", 0.8333, 0.6667, 0.3919], ["N", 0.8333, 0.1667, 0.3919], ["Ga", 0.0, 0.5, 0.3529], ["Ga", 0.1667, 0.8333, 0.3529], ["Ga", 0.0, 0.0, 0.3529], ["Ga", 0.1667, 0.3333, 0.3529], ["Ga", 0.3333, 0.6667, 0.3529], ["Ga", 0.3333, 0.1667, 0.3529], ["Ga", 0.5, 0.5, 0.3529], ["Ga", 0.6667, 0.8333, 0.3529], ["Ga", 0.5, 0.0, 0.3529], ["Ga", 0.6667, 0.3333, 0.3529], ["Ga", 0.8333, 0.6667, 0.3529], ["Ga", 0.8333, 0.1667, 0.3529], ["N", 0.1667, 0.6667, 0.3401], ["N", 0.3333, 1.0, 0.3401], ["N", 0.1667, 0.1667, 0.3401], ["N", 0.3333, 0.5, 0.3401], ["N", 0.5, 0.8333, 0.3401], ["N", 0.5, 0.3333, 0.3401], ["N", 0.6667, 0.6667, 0.3401], ["N", 0.8333, 1.0, 0.3401], ["N", 0.6667, 0.1667, 0.3401], ["N", 0.8333, 0.5, 0.3401], ["N", 0.0, 0.8333, 0.3401], ["N", 1.0, 0.3333, 0.3401], ["H", 0.3333, 1.0, 0.3197], ["H", 0.1667, 0.1667, 0.3197], ["H", 0.3333, 0.5, 0.3197], ["H", 0.5, 0.8333, 0.3197], ["H", 0.6667, 0.6667, 0.3197], ["H", 0.6667, 0.1667, 0.3197], ["H", 0.8333, 0.5, 0.3197], ["H", 0.0, 0.8333, 0.3197], ["H", 1.0, 0.3333, 0.3197], ["Ga", 0.9962, 0.4975, 0.9987], ["Ga", 0.1656, 0.8325, 0.9999], ["Ga", 0.0045, 0.9955, 0.9998], ["Ga", 0.1688, 0.3346, 0.9994], ["Ga", 0.3344, 0.6616, 0.9977], ["Ga", 0.3314, 0.1612, 0.9995], ["Ga", 0.5004, 0.5014, 0.0061], ["Ga", 0.6725, 0.8398, 0.9976], ["Ga", 0.4957, 0.0029, 0.9978], ["Ga", 0.6696, 0.3311, 0.0063], ["Ga", 0.8362, 0.6635, 0.9993], ["Ga", 0.8351, 0.1596, 0.9991], ["N", 0.1671, 0.6632, 0.0111], ["N", 0.3319, 0.998, 0.0137], ["N", 0.1692, 0.168, 0.0124], ["N", 0.3342, 0.4987, 0.0144], ["N", 0.5009, 0.8353, 0.0101], ["N", 0.5013, 0.3328, 0.0128], ["N", 0.6693, 0.6693, 0.0114], ["N", 0.839, 0.9981, 0.0133], ["N", 0.6686, 0.1634, 0.0126], ["N", 0.8329, 0.4988, 0.0144], ["N", 0.9973, 0.827, 0.0137], ["N", 0.999, 0.3316, 0.0116], ["Ga", 0.167, 0.6665, 0.0507], ["Ga", 0.3331, 0.9992, 0.0518], ["Ga", 0.1665, 0.1668, 0.0513], ["Ga", 0.3314, 0.4999, 0.0527], ["Ga", 0.5, 0.8336, 0.0502], ["Ga", 0.4986, 0.3318, 0.053], ["Ga", 0.6695, 0.6698, 0.0517], ["Ga", 0.8347, 0.9997, 0.0516], ["Ga", 0.6669, 0.1637, 0.0521], ["Ga", 0.8353, 0.5018, 0.0528], ["Ga", 0.0002, 0.8332, 0.0519], ["Ga", 0.9996, 0.333, 0.0509], ["N", 0.0, 0.5, 0.0646], ["N", 0.1667, 0.8333, 0.0646], ["N", 0.0, 0.0, 0.0646], ["N", 0.1667, 0.3333, 0.0646], ["N", 0.3333, 0.6667, 0.0646], ["N", 0.3333, 0.1667, 0.0646], ["N", 0.5, 0.5, 0.0646], ["N", 0.6667, 0.8333, 0.0646], ["N", 0.5, 0.0, 0.0646], ["N", 0.6667, 0.3333, 0.0646], ["N", 0.8333, 0.6667, 0.0646], ["N", 0.8333, 0.1667, 0.0646], ["Ga", 0.0, 0.5, 0.1037], ["Ga", 0.1667, 0.8333, 0.1037], ["Ga", 0.0, 0.0, 0.1037], ["Ga", 0.1667, 0.3333, 0.1037], ["Ga", 0.3333, 0.6667, 0.1037], ["Ga", 0.3333, 0.1667, 0.1037], ["Ga", 0.5, 0.5, 0.1037], ["Ga", 0.6667, 0.8333, 0.1037], ["Ga", 0.5, 0.0, 0.1037], ["Ga", 0.6667, 0.3333, 0.1037], ["Ga", 0.8333, 0.6667, 0.1037], ["Ga", 0.8333, 0.1667, 0.1037], ["N", 0.1667, 0.6667, 0.1165], ["N", 0.3333, 1.0, 0.1165], ["N", 0.1667, 0.1667, 0.1165], ["N", 0.3333, 0.5, 0.1165], ["N", 0.5, 0.8333, 0.1165], ["N", 0.5, 0.3333, 0.1165], ["N", 0.6667, 0.6667, 0.1165], ["N", 0.8333, 1.0, 0.1165], ["N", 0.6667, 0.1667, 0.1165], ["N", 0.8333, 0.5, 0.1165], ["N", 0.0, 0.8333, 0.1165], ["N", 1.0, 0.3333, 0.1165], ["Ga", 0.1667, 0.6667, 0.1556], ["Ga", 0.3333, 1.0, 0.1556], ["Ga", 0.1667, 0.1667, 0.1556], ["Ga", 0.3333, 0.5, 0.1556], ["Ga", 0.5, 0.8333, 0.1556], ["Ga", 0.5, 0.3333, 0.1556], ["Ga", 0.6667, 0.6667, 0.1556], ["Ga", 0.8333, 1.0, 0.1556], ["Ga", 0.6667, 0.1667, 0.1556], ["Ga", 0.8333, 0.5, 0.1556], ["Ga", 0.0, 0.8333, 0.1556], ["Ga", 1.0, 0.3333, 0.1556], ["N", 0.0, 0.5, 0.1684], ["N", 0.1667, 0.8333, 0.1684], ["N", 0.0, 0.0, 0.1684], ["N", 0.1667, 0.3333, 0.1684], ["N", 0.3333, 0.6667, 0.1684], ["N", 0.3333, 0.1667, 0.1684], ["N", 0.5, 0.5, 0.1684], ["N", 0.6667, 0.8333, 0.1684], ["N", 0.5, 0.0, 0.1684], ["N", 0.6667, 0.3333, 0.1684], ["N", 0.8333, 0.6667, 0.1684], ["N", 0.8333, 0.1667, 0.1684], ["Ga", 0.0, 0.5, 0.2075], ["Ga", 0.1667, 0.8333, 0.2075], ["Ga", 0.0, 0.0, 0.2075], ["Ga", 0.1667, 0.3333, 0.2075], ["Ga", 0.3333, 0.6667, 0.2075], ["Ga", 0.3333, 0.1667, 0.2075], ["Ga", 0.5, 0.5, 0.2075], ["Ga", 0.6667, 0.8333, 0.2075], ["Ga", 0.5, 0.0, 0.2075], ["Ga", 0.6667, 0.3333, 0.2075], ["Ga", 0.8333, 0.6667, 0.2075], ["Ga", 0.8333, 0.1667, 0.2075], ["N", 0.1667, 0.6667, 0.2203], ["N", 0.3333, 1.0, 0.2203], ["N", 0.1667, 0.1667, 0.2203], ["N", 0.3333, 0.5, 0.2203], ["N", 0.5, 0.8333, 0.2203], ["N", 0.5, 0.3333, 0.2203], ["N", 0.6667, 0.6667, 0.2203], ["N", 0.8333, 1.0, 0.2203], ["N", 0.6667, 0.1667, 0.2203], ["N", 0.8333, 0.5, 0.2203], ["N", 0.0, 0.8333, 0.2203], ["N", 1.0, 0.3333, 0.2203], ["H", 0.3333, 1.0, 0.2406], ["H", 0.1667, 0.1667, 0.2406], ["H", 0.3333, 0.5, 0.2406], ["H", 0.5, 0.8333, 0.2406], ["H", 0.6667, 0.6667, 0.2406], ["H", 0.6667, 0.1667, 0.2406], ["H", 0.8333, 0.5, 0.2406], ["H", 0.0, 0.8333, 0.2406], ["H", 1.0, 0.3333, 0.2406], ["O", 0.2777, 0.2427, 0.8362], ["Sr", 0.9249, 0.0768, 0.8739], ["Sr", 0.658, 0.096, 0.6674], ["O", 0.6365, 0.436, 0.7158], ["B", 0.3765, 0.3275, 0.7778], ["O", 0.968, 0.1931, 0.7387], ["O", 0.005, 0.8156, 0.8375], ["Sr", 0.5985, 0.8887, 0.7477], ["O", 0.2461, 0.75, 0.8318], ["O", 0.2961, 0.1746, 0.5974], ["O", 0.4392, 0.4671, 0.7237], ["O", 0.4098, 0.1034, 0.9231], ["O", 0.3639, 0.5198, 0.6594], ["B", 0.9594, 0.0638, 0.7441], ["B", 0.8836, 0.5307, 0.8474], ["Sr", 0.5297, 0.2889, 0.8282], ["B", 0.5041, 0.398, 0.7091], ["O", 0.7876, 0.4246, 0.8324], ["Sr", 0.2822, 0.6739, 0.6827], ["Sr", 0.8835, 0.5206, 0.6275], ["O", 0.0359, 0.0245, 0.7298], ["Sr", 0.262, 0.4919, 0.8844], ["O", 0.4937, 0.0506, 0.9632], ["O", 0.3468, 0.617, 0.9634], ["O", 0.1987, 0.2766, 0.6543], ["O", 0.8206, 0.1358, 0.5966], ["O", 0.3596, 0.1715, 0.9638], ["B", 0.8499, 0.5198, 0.9518], ["O", 0.9474, 0.689, 0.6645], ["O", 0.1416, 0.7889, 0.6952], ["B", 0.4196, 0.1028, 0.9499], ["B", 0.8223, 0.8542, 0.7754], ["B", 0.3032, 0.2263, 0.8643], ["O", 0.3561, 0.4735, 0.9284], ["Sr", 0.5099, 0.7199, 0.6321], ["O", 0.8224, 0.1218, 0.9633], ["O", 0.9341, 0.4731, 0.9641], ["O", 0.3854, 0.0656, 0.8059], ["O", 0.506, 0.0501, 0.5965], ["B", 0.3573, 0.9691, 0.7855], ["B", 0.6659, 0.5922, 0.6086], ["B", 0.7754, 0.0103, 0.6099], ["O", 0.4598, 0.8657, 0.6582], ["O", 0.8737, 0.8303, 0.8753], ["O", 0.8532, 0.6131, 0.8635], ["B", 0.9138, 0.7617, 0.8582], ["Sr", 0.197, 0.418, 0.739], ["B", 0.4916, 0.6164, 0.7234], ["Sr", 0.6927, 0.579, 0.7561], ["O", 0.8427, 0.3397, 0.658], ["O", 0.8257, 0.0049, 0.9236], ["O", 0.7037, 0.8781, 0.5972], ["Sr", 0.9412, 0.3171, 0.8204], ["O", 0.9175, 0.8091, 0.7765], ["O", 0.1955, 0.3629, 0.9636], ["O", 0.5042, 0.3894, 0.7843], ["Sr", 0.9053, 0.2922, 0.9249], ["Sr", 0.599, 0.2991, 0.8991], ["O", 0.0378, 0.1621, 0.8272], ["O", 0.115, 0.806, 0.5986], ["B", 0.1697, 0.1725, 0.5976], ["O", 0.5222, 0.1719, 0.636], ["O", 0.7594, 0.2154, 0.8859], ["O", 0.3917, 0.6557, 0.7266], ["O", 0.8307, 0.6259, 0.9635], ["Sr", 0.2457, 0.9232, 0.8909], ["O", 0.2009, 0.6819, 0.8779], ["B", 0.0697, 0.8007, 0.6736], ["Sr", 0.8482, 0.4782, 0.6954], ["Sr", 0.4466, 0.3553, 0.6401], ["B", 0.6829, 0.1461, 0.8638], ["O", 0.0231, 0.56, 0.8438], ["O", 0.2214, 0.8975, 0.7758], ["O", 0.6498, 0.3074, 0.598], ["O", 0.6726, 0.6004, 0.6354], ["O", 0.5351, 0.533, 0.5967], ["O", 0.1852, 0.4007, 0.8391], ["Sr", 0.182, 0.1286, 0.6902], ["Sr", 0.0483, 0.6823, 0.7994], ["O", 0.9, 0.3601, 0.7326], ["Sr", 0.2055, 0.1992, 0.9258], ["O", 0.7175, 0.8666, 0.9621], ["O", 0.2047, 0.1146, 0.8776], ["O", 0.1567, 0.6128, 0.6365], ["O", 0.1672, 0.2963, 0.596], ["B", 0.2476, 0.4022, 0.6688], ["O", 0.6858, 0.7777, 0.7806], ["O", 0.037, 0.9845, 0.9644], ["O", 0.0804, 0.9049, 0.9245], ["O", 0.786, 0.4606, 0.9289], ["O", 0.0057, 0.4472, 0.776], ["O", 0.7931, 0.6455, 0.5952], ["O", 0.0514, 0.4997, 0.5962], ["O", 0.8679, 0.9922, 0.7647], ["B", 0.0935, 0.9105, 0.9514], ["O", 0.3051, 0.6701, 0.5981], ["O", 0.2489, 0.2676, 0.772], ["O", 0.6294, 0.7065, 0.7239], ["O", 0.1229, 0.93, 0.6605], ["O", 0.4572, 0.936, 0.7787], ["O", 0.0786, 0.2851, 0.9004], ["O", 0.5456, 0.1209, 0.8608], ["B", 0.861, 0.2168, 0.7298], ["Sr", 0.0002, 0.2859, 0.6335], ["Sr", 0.8238, 0.776, 0.922], ["B", 0.1648, 0.2733, 0.8338], ["B", 0.3033, 0.488, 0.9513], ["Sr", 0.4957, 0.9313, 0.8264], ["O", 0.9301, 0.5749, 0.7483], ["B", 0.1727, 0.5999, 0.6104], ["Sr", 0.1265, 0.0186, 0.8075], ["O", 0.1585, 0.849, 0.9643], ["Sr", 0.0755, 0.8324, 0.7383], ["Sr", 0.3084, 0.917, 0.6302], ["O", 0.8031, 0.0127, 0.6364], ["O", 0.0435, 0.0468, 0.5959], ["O", 0.4232, 0.2998, 0.691], ["B", 0.7882, 0.9975, 0.9493], ["B", 0.9449, 0.4613, 0.7537], ["O", 0.7427, 0.1209, 0.7189], ["B", 0.1637, 0.6708, 0.852], ["B", 0.5618, 0.1777, 0.6103], ["O", 0.429, 0.3267, 0.8734], ["O", 0.7388, 0.1006, 0.8441], ["Sr", 0.928, 0.8511, 0.6286], ["O", 0.1738, 0.4026, 0.6909]]}, "definitions": "The barrier for holes is the channel's valence edge less the insulator's, and that for electrons is the insulator's conduction edge less the channel's. By our own rule, the glass's valence edge passes over one filled level for every 20 anions, which in oxides usually puts it 0.2 to 0.7 eV under the highest, and with nitrogen can put it further. Its conduction edge passes over up to as many empty levels that are spread over fewer than ten atoms.", "run_times": ["r²SCAN and HSE06 on the channel's crystal (4 atoms): 11 s on 16 vCPUs (Intel Xeon).", "melt, quench and vibrations of the glass with PET-MAD, 6 runs (117 atoms): 2,378 to 2,568 s each on 4 vCPUs (AMD EPYC).", "r²SCAN relaxation of the glass in the DFT code, 6 runs (117 atoms): 240 to 799 s each on 16 vCPUs (AMD EPYC, Intel Xeon).", "levels of the glass in the DFT code, once with HSE06 and twice with dielectric-dependent PBE0, 6 runs (117 atoms): 255 to 711 s each on 16 vCPUs (AMD EPYC, Intel Xeon).", "melt and quench of the insulator on the channel with PET-MAD, 10 runs (294 atoms): 847 to 1,697 s each on 16 vCPUs (AMD EPYC, Intel Xeon).", "r²SCAN relaxation of the stack in the DFT code, 10 runs (384 atoms): 709 to 1,377 s each on 16 vCPUs (Intel Xeon)."]}